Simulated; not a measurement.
{"formula": "Rb2Ag2F5", "space_group": "P4/mmm", "property": "relaxed structure and formation energy", "method": {"name": "r²SCAN", "program": "dft", "known_error": "On oxides and halides in our tests, it missed measured formation enthalpies by 0.07 eV per atom and volumes by 1% on average. Its competing phases and elements may have used any of our builds. Put on one zero, their energies agreed within 0.13 meV per atom in nine of ten, but about one magnetic run in fifty ended in another state."}, "notes": ["A learned potential took the relaxation's first steps, and DFT finished it. No distortion of lower symmetry was looked for, except any that an order of spins or orbitals brings, so the crystal may be unstable against one.", "The hull is built from a list of measured and predicted phases of these elements, in the same method. Most of those were relaxed by a learned potential and then loosely by DFT, which in a few left the potential's cell as it was.", "In our tests the cohesive energies of 22 transition metals missed by 0.4 eV per atom on average, and a compound carries its elements' errors in proportion.", "The states at the Fermi level are averaged over about 0.1 eV.", "A label such as Rb1 counts that element's sites, in the structure's order.", "The formation energy is relative to bcc Rb, fcc Ag and F₂ molecules.", "Our list of phases has no other structure of this formula, so none was compared.", "Without a U, r²SCAN can turn an insulating oxide or halide with moments into a metal.", "r²SCAN can give a metal moments that are too large, or that the real one lacks, and can choose the wrong order."], "caution": "Some of these results are doubtful; see the notes after them.", "structure": {"cell": {"a": 4.372, "c": 8.467}, "sites": [["Rb", "1a", 0, 0, 0], ["Rb", "1b", 0, 0, 0.5], ["Ag", "2h", 0.5, 0.5, 0.2739], ["F", "1c", 0.5, 0.5, 0], ["F", "4i", 0, 0.5, 0.2875]], "relaxed_in": "r²SCAN", "before_relaxation": {"source": "a calculated one from the Alexandria database", "space_group": "P4/mmm", "cell": {"a": 4.435, "c": 8.859}, "sites": [["Rb", "1a", 0, 0, 0], ["Rb", "1b", 0, 0, 0.5], ["Ag", "2h", 0.5, 0.5, 0.2678], ["F", "1c", 0.5, 0.5, 0], ["F", "4i", 0, 0.5, 0.2901]]}}, "values": {"formation_energy_eV_per_atom": -2.034, "energy_above_hull_meV_per_atom": 17, "cohesive_energy_eV_per_atom": 3.33, "band_gap_eV": 0.0, "states_at_fermi_level_per_eV_per_atom": 0.23, "unenhanced_sommerfeld_coefficient_mJ_per_K2_per_mol_of_atoms": 0.53, "density_g_per_cm3": 4.94, "volume_Å3_per_atom": 17.98, "magnetic_order": "ferromagnetic", "kind_of_order_is_decided_in_this_method": false, "net_moment_μB_per_formula_unit": 0.26, "dimensions_of_bonding": 3, "is_polar": false, "nearest_neighbours_Å": {"Ag–F": 2.19, "Rb–F": 2.83}, "neighbours": {"Rb1": "12 F (4 at 3.09 and 8 at 3.27 Å) [RbF₁₂ cuboctahedron]", "Rb2": "8 F at 2.83 Å [RbF₈ cube]", "Ag": "5 F (4 at 2.19 and 1 at 2.32 Å) [AgF₅ square pyramid]", "F1": "2 Ag at 2.32 Å (180° apart) and 4 Rb at 3.09 Å", "F2": "2 Ag at 2.19 Å (174° apart) and 4 Rb (2 at 2.83 and 2 at 3.27 Å)"}, "shortest_distances_of_other_pairs_Å": {"Rb–Ag": 3.64, "Ag–Ag": 3.83}, "lowest_mixture_of_other_formulas": [{"formula": "RbAgF3", "space_group": "I4/mcm", "share_of_atoms": 0.741, "formation_energy_eV_per_atom": -2.067, "structure_is_from": "the Materials Project"}, {"formula": "RbF", "space_group": "Fm-3m", "share_of_atoms": 0.148, "formation_energy_eV_per_atom": -2.87, "structure_is_from": "the Materials Project"}, {"formula": "Ag2F", "space_group": "P-3m1", "share_of_atoms": 0.111, "formation_energy_eV_per_atom": -0.847, "structure_is_from": "the Materials Project"}], "energy_above_that_mixture_meV_per_atom": 17}, "notes_on_the_results": {"notes": ["Through its 5 F, Ag shares corners with 5 Ag (Ag–F–Ag 174 to 180°). That count leaves out Rb.", "The relaxed crystal is itself among the listed phases, one from Alexandria.", "The magnetic order is undecided, since the lowest states are too close to rank with confidence.", "Its electrons could fill whole bands, but these overlap the next by at least 1.90 eV."]}, "run_times": {"relaxation_and_ground_state": ["The learned potential PET-MAD, first guess at the structure, which DFT may not use (9 atoms): 17 s on 4 vCPUs (Intel Xeon).", "r²SCAN single point, 12 runs: from 9 s (9 atoms, 64 k-points, spin-polarised) to 31 s (9 atoms, 512 k-points, spin-polarised) on 4 vCPUs (Intel Xeon), summing to 3.6 min.", "r²SCAN single point (18 atoms, 128 k-points, spin-polarised, light settings): 7 s on 16 vCPUs (Intel Xeon).", "r²SCAN relaxation (9 atoms, 216 k-points, spin-polarised, 6 steps): 17 s on 16 vCPUs (Intel Xeon).", "r²SCAN single point with band energies (9 atoms, 512 k-points, bands at 144 k-points, spin-polarised): 35 s on 16 vCPUs (Intel Xeon).", "Together these used 31 vCPU-minutes."]}}